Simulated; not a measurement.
{"series": "Ions by the loss of CO from Rh(CO)4X, in the gas", "what_changes": "the ligand X", "about": "These values are gathered from the members' own records, and the series may have further members that aren't given here. A pair of members is compared in the methods that have both. The methods disagree on it if two put it in opposite orders, each by more than any stated margin, and it's otherwise too close to tell if one is within that margin. Signs are counted likewise. A percentage is null where the mean size is within the margin. Agreement between methods doesn't show that they're right.", "quantities": [{"quantity": "the threshold at 0 K of dissociative ionisation, in eV", "methods_and_checks": ["A threshold is the least energy that an electron has to bring for the parts at rest, with no barrier or resonance calculated, and a negative one means that the step gives out energy. Single points in PySCF, in a triple-zeta basis with diffuse functions (quadruple zeta for CCSD(T)), on ωB97X-D3(BJ) structures, with a shared spin–orbit shift and, unless the value is vertical, zero-point energy. A member may never have been made. Each ion has the lowest form that any start reached. Other isomers weren't searched for, and may lie lower. The check that follows covers only the members that are marked as within it. On 16 measured thresholds of dissociative ionisation (of halomethanes, three hydrides and three carbonyls), ωB97M-V is off by a mean of 0.25 eV (2.1%), which passes the limit of 3% that was set beforehand, as do its trends."], "members": [{"member": "e⁻ + RhH(CO)4 → RhH(CO)3⁺ + CO + 2 e⁻ (X = H)", "note": "ωB97M-V lies 0.43 eV outside the other functionals' range for this value, so the main value is unsure. In smaller compounds of transition metals where it did so, CCSD(T) usually lay towards the others.", "ωB97M-V": 8.85, "PBE0-D3(BJ)": 9.28, "r²SCAN-D4": 9.64, "B2GP-PLYP-D3(BJ)": 9.58}, {"member": "e⁻ + RhMe(CO)4 → RhMe(CO)3⁺ + CO + 2 e⁻ (X = Me)", "note": "ωB97M-V lies 0.39 eV outside the other functionals' range for this value, so the main value is unsure. In smaller compounds of transition metals where it did so, CCSD(T) usually lay towards the others.", "ωB97M-V": 8.5, "PBE0-D3(BJ)": 8.89, "r²SCAN-D4": 9.24, "B2GP-PLYP-D3(BJ)": 9.23}, {"member": "e⁻ + Rh(SiH3)(CO)4 → Rh(SiH3)(CO)3⁺ + CO + 2 e⁻ (X = SiH3, silyl)", "note": "ωB97M-V lies 0.33 eV outside the other functionals' range for this value, so the main value is unsure. In smaller compounds of transition metals where it did so, CCSD(T) usually lay towards the others.", "ωB97M-V": 8.73, "PBE0-D3(BJ)": 9.07, "r²SCAN-D4": 9.3, "B2GP-PLYP-D3(BJ)": 9.34}], "agreement": {"margin": 0.05, "all methods": {"on_each_member's_sign": {"agree": 3, "disagree": 0}, "on_each_pair's_order": {"agree": 3, "disagree": 0}}, "PBE0-D3(BJ) against ωB97M-V": {"on_each_member's_sign": {"agree": 3, "disagree": 0}, "on_each_pair's_order": {"agree": 3, "disagree": 0}, "mean_difference": 0.387, "mean_absolute_difference_as_percent_of_the_mean_size": 4.4, "mean_absolute_difference_in_changes_between_members_as_percent_of_their_mean_size": 25.7}, "r²SCAN-D4 against ωB97M-V": {"on_each_member's_sign": {"agree": 3, "disagree": 0}, "on_each_pair's_order": {"agree": 3, "disagree": 0}, "mean_difference": 0.7, "mean_absolute_difference_as_percent_of_the_mean_size": 8.1, "mean_absolute_difference_in_changes_between_members_as_percent_of_their_mean_size": 62.9}, "B2GP-PLYP-D3(BJ) against ωB97M-V": {"on_each_member's_sign": {"agree": 3, "disagree": 0}, "on_each_pair's_order": {"agree": 3, "disagree": 0}, "mean_difference": 0.69, "mean_absolute_difference_as_percent_of_the_mean_size": 7.9, "mean_absolute_difference_in_changes_between_members_as_percent_of_their_mean_size": 34.3}}}, {"quantity": "the threshold at 0 K of dissociative attachment, with the electron on what remains, in eV", "methods_and_checks": ["A threshold is the least energy that an electron has to bring for the parts at rest, with no barrier or resonance calculated, and a negative one means that the step gives out energy. Single points in PySCF, in a triple-zeta basis with diffuse functions (quadruple zeta for CCSD(T)), on ωB97X-D3(BJ) structures, with a shared spin–orbit shift and, unless the value is vertical, zero-point energy. A member may never have been made. Each ion has the lowest form that any start reached. Other isomers weren't searched for, and may lie lower. Thresholds of attachment aren't checked against measurements."], "members": [{"member": "e⁻ + RhH(CO)4 → RhH(CO)3⁻ + CO (X = H)", "ωB97M-V": -0.33, "PBE0-D3(BJ)": -0.39, "r²SCAN-D4": -0.52, "B2GP-PLYP-D3(BJ)": -0.43}, {"member": "e⁻ + RhMe(CO)4 → RhMe(CO)3⁻ + CO (X = Me)", "ωB97M-V": -0.39, "PBE0-D3(BJ)": -0.45, "r²SCAN-D4": -0.45, "B2GP-PLYP-D3(BJ)": -0.26}, {"member": "e⁻ + Rh(SiH3)(CO)4 → Rh(SiH3)(CO)3⁻ + CO (X = SiH3, silyl)", "ωB97M-V": -0.81, "PBE0-D3(BJ)": -0.82, "r²SCAN-D4": -0.92, "B2GP-PLYP-D3(BJ)": -0.81}], "agreement": {"margin": 0.05, "all methods": {"on_each_member's_sign": {"agree": 3, "disagree": 0}, "on_each_pair's_order": {"agree": 2, "disagree": 1}}, "PBE0-D3(BJ) against ωB97M-V": {"on_each_member's_sign": {"agree": 3, "disagree": 0}, "on_each_pair's_order": {"agree": 3, "disagree": 0}, "mean_difference": -0.0433, "mean_absolute_difference_as_percent_of_the_mean_size": 8.5, "mean_absolute_difference_in_changes_between_members_as_percent_of_their_mean_size": 10.4}, "r²SCAN-D4 against ωB97M-V": {"on_each_member's_sign": {"agree": 3, "disagree": 0}, "on_each_pair's_order": {"agree": 2, "disagree": 1}, "mean_difference": -0.12, "mean_absolute_difference_as_percent_of_the_mean_size": 23.5, "mean_absolute_difference_in_changes_between_members_as_percent_of_their_mean_size": 27.1}, "B2GP-PLYP-D3(BJ) against ωB97M-V": {"on_each_member's_sign": {"agree": 3, "disagree": 0}, "on_each_pair's_order": {"agree": 2, "disagree": 1}, "mean_difference": 0.01, "mean_absolute_difference_as_percent_of_the_mean_size": 15.0, "mean_absolute_difference_in_changes_between_members_as_percent_of_their_mean_size": 47.9}}}]}